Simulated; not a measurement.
{"formula": "ScMgPdAl", "space_group": "F-43m", "property": "relaxed structure and formation energy", "method": {"name": "r²SCAN", "program": "dft", "known_error": "On alloys and other crystals with few anions or none in our tests, it missed measured formation enthalpies by 0.05 eV per atom and volumes by 1.5% on average. Its competing phases and elements may have used any of our builds. Put on one zero, their energies agreed within 0.13 meV per atom in nine of ten, but about one magnetic run in fifty ended in another state."}, "notes": ["A learned potential took the relaxation's first steps, and DFT finished it. No distortion of lower symmetry was looked for, except any that an order of spins or orbitals brings, so the crystal may be unstable against one.", "The hull is built from a list of measured and predicted phases of these elements, in the same method. Most of those were relaxed by a learned potential and then loosely by DFT, which in a few left the potential's cell as it was.", "In our tests the cohesive energies of 22 transition metals missed by 0.4 eV per atom on average, and a compound carries its elements' errors in proportion.", "The states at the Fermi level are averaged over about 0.1 eV.", "The formation energy is relative to hcp Sc (ferromagnetic in r²SCAN, unlike the real metal; the moments lower that metal by about 40 meV per Sc atom), hcp Mg, fcc Pd (ferromagnetic in r²SCAN, unlike the real metal; the moments lower that metal by about 10 meV per Pd atom) and fcc Al.", "Our list of phases has no other structure of this formula, so none was compared."], "values": {"formation_energy_eV_per_atom": -0.589, "energy_above_hull_meV_per_atom": 97, "cohesive_energy_eV_per_atom": 3.95, "band_gap_eV": 0.0, "states_at_fermi_level_per_eV_per_atom": 0.23, "unenhanced_sommerfeld_coefficient_mJ_per_K2_per_mol_of_atoms": 0.53, "density_g_per_cm3": 4.95, "volume_Å3_per_atom": 17.01, "magnetic_order": "none", "dimensions_of_bonding": 3, "is_polar": false, "nearest_neighbours_Å": {"Mg–Al": 2.81, "Sc–Mg": 2.81, "Sc–Pd": 2.81}, "neighbours": {"Sc": "4 Mg at 2.81 Å, 4 Pd at 2.81 Å and 6 Al at 3.24 Å", "Mg": "4 Sc at 2.81 Å, 4 Al at 2.81 Å and 6 Pd at 3.24 Å", "Pd": "4 Sc at 2.81 Å, 4 Al at 2.81 Å and 6 Mg at 3.24 Å", "Al": "4 Mg at 2.81 Å, 4 Pd at 2.81 Å and 6 Sc at 3.24 Å"}, "lowest_mixture_of_other_formulas": [{"formula": "Sc6Pd5Al7", "space_group": "P6_3/mcm", "share_of_atoms": 0.643, "formation_energy_eV_per_atom": -0.864, "structure_is_by_analogy": true}, {"formula": "ScMg4Pd", "space_group": "Cmmm", "share_of_atoms": 0.171, "formation_energy_eV_per_atom": -0.326, "structure_is_by_analogy": true}, {"formula": "Mg26Pd7", "space_group": "Fm-3", "share_of_atoms": 0.168, "formation_energy_eV_per_atom": -0.366, "structure_is_by_analogy": true}, {"formula": "Sc2MgPd2", "space_group": "P4/mbm", "share_of_atoms": 0.018, "formation_energy_eV_per_atom": -0.738, "structure_is_from": "OQMD"}], "energy_above_that_mixture_meV_per_atom": 97}, "structure": {"cell": {"a": 6.481}, "sites": [["Sc", "4a", 0, 0, 0], ["Mg", "4c", 0.25, 0.25, 0.25], ["Pd", "4d", 0.75, 0.75, 0.75], ["Al", "4b", 0.5, 0.5, 0.5]], "relaxed_in": "r²SCAN", "before_relaxation": {"source": "a calculated one from the Open Quantum Materials Database", "space_group": "F-43m", "cell": {"a": 6.505}, "sites": [["Sc", "4a", 0, 0, 0], ["Mg", "4c", 0.25, 0.25, 0.25], ["Pd", "4d", 0.75, 0.75, 0.75], ["Al", "4b", 0.5, 0.5, 0.5]]}}, "notes_on_the_results": {"notes": ["No lower state came from starting with parallel spins.", "It has no gap, as the valence and conduction bands overlap, by at least 0.33 eV."]}, "run_times": {"relaxation_and_ground_state": ["The learned potential PET-MAD, first guess at the structure, which DFT may not use (4 atoms): 10 s on 4 vCPUs (Intel Xeon).", "r²SCAN single point, 4 runs (4 atoms): from 8 s (5×5×5 k-mesh, spin-polarised) to 14 s (8×8×8 k-mesh, spin-polarised, light settings) on 4 vCPUs (Intel Xeon), summing to 44 s.", "r²SCAN relaxation, 2 runs (4 atoms): 11 s (8×8×8 k-mesh, 4 steps) and 22 s (15×15×15 k-mesh, 2 steps) on 4 vCPUs (Intel Xeon).", "r²SCAN single point with band energies, 4 runs (4 atoms, 9×9×9 k-mesh): from 7 s (bands at 11 k-points) to 19 s (bands at 108 k-points) on 4 vCPUs (Intel Xeon), summing to 50 s.", "Together these used 9.1 vCPU-minutes."]}}